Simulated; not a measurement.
{"subject": "Diffusion of one Si adatom on Cu(111)", "series": ["Adatoms on Cu(111), in which the adatom changes", "Si adatoms on metals' close-packed faces, in which the substrate's metal changes"], "substrate": "The cell has Cu₆₄ and one adatom, in 10.07 × 10.07 Å at 60°, and is 21.7 Å high. It was cut from the fcc crystal (a = 3.561 Å in r²SCAN+rVV10), with close-packed rows along x, and its lowest 32 atoms are held. The clean slab was relaxed in each semilocal method, also from one random shake, which found nothing lower by over 0.02 eV. No other reconstruction was tried, whatever the real face does.", "method": {"r²SCAN+rVV10": "Plane-wave PAW in the DFT code, with a cutoff of 450 eV (the middle of a smooth one), 3 × 3 k-points centred on Γ, Gaussian smearing of 0.15 eV extrapolated to zero, and a dipole correction. Sites and saddles were run without spin, unless a test of each found a lower magnetic state. Each site and saddle is converged to 0.03 eV/Å on DFT's own forces, and each saddle's DFT curvature along its path is negative or nearly zero, unless a doubt says otherwise. Forces had an SCF tolerance of 1e-6 eV an atom, which is looser than the default. Each energy had the default, and the program's search for lower electronic states.", "PBEsol": "Converged in the same way at its own lattice constant (+0.1%), with a cutoff of 420 eV. Its points began at r²SCAN+rVV10's, and it had no search of its own for other sites or paths.", "RPBE": "Converged in the same way at its own lattice constant (+3.2%), with a cutoff of 420 eV. Its points began at r²SCAN+rVV10's, and it had no search of its own for other sites or paths.", "search": "The learned potential PET-MAD-S v1.6.0, corrected to this case's 10 r²SCAN+rVV10 points, proposed the structures. From 6 unlike places it found 2 sites and traced 2 paths between sites, and 4 exchanges with one surface atom, of which DFT followed the lowest if it came within about 0.6 eV of the hops. Every energy here is DFT's, but which sites a saddle joins, and the stability of each point in other directions, rest on that corrected potential. An exchange that DFT didn't follow can still end far below the adatom's lowest site.", "left_out": "The energies have no zero-point or thermal part, and no spin–orbit coupling. The cell is neutral, and the surface has no defects but those named."}, "known_errors": ["Against 87 measured barriers on flat faces, mostly of metals, r²SCAN+rVV10's median error is 26% (0.08 eV), more often too high than too low, which misses our mark of 20%. Between cases that share an adatom or a substrate and differ by over 0.1 eV, it has the right order in 169 of 186 pairs, with a mean error of 47% of the mean difference. The measurements have errors too, and those of different laboratories sometimes differ severalfold. On the 67 that all three have, the median errors are 25% in r²SCAN+rVV10, 26% in PBEsol and 19% in RPBE.", "Against 26 measured adsorption energies of metal atoms, nearly all on metals, r²SCAN+rVV10's median error is 26% (0.53 eV; always guessing the measured median gives 15%), and it binds too strongly in 21. That misses our mark of 10%.", "A harder search from other starts, begun on another potential, was made for 24 random cases of this sort. It changed none of 31 barriers by over 0.03 eV, and 2 more had a value in only one of the searches. Rearranged structures are only met by chance, and it met one over 0.1 eV below the usual search's lowest in 1 of those cases. In one its lowest site was 1.6 eV (20%) higher.", "In 15 random cases on flat metals, two more layers with a finer k-mesh and more vacuum changed barriers by a mean of 0.01 eV (2% of their mean size) and at most 0.03 eV, and adsorption energies by a mean of 0.04 eV (1% or less of their mean size) and at most 0.14 eV. In 1 case the larger cell gave no barrier. In one more the two cells' lowest sites were unlike structures, 2.8 eV apart.", "In 11 random cases on flat metals, a wider cell changed barriers by a mean of 0.01 eV (3% of their mean size) and at most 0.07 eV, and adsorption energies by a mean of 0.04 eV (1% of their mean size) and at most 0.11 eV. In one more the two cells' lowest sites were unlike structures, 1.1 eV apart."], "meanings": "An adsorption energy is from the clean slab and the free atom, and is negative where the atom binds. A barrier for hopping is the highest saddle on the lowest route that was found from the adatom's lowest site to a copy of it, less that site's energy. A structure counts as rearranged, and not as a site, if an atom of the slab has left its place, or if the adatom lies over 2 Å below where it would touch the slab from above (by covalent radii).", "energies_eV": {"barrier for hopping, in the easiest direction": {"r²SCAN+rVV10": 0.061, "PBEsol": 0.06, "RPBE": 0.056}, "adsorption energy": {"r²SCAN+rVV10": -4.114, "PBEsol": -4.309, "RPBE": -3.463}}, "agreement_between_methods": ["The barrier for hopping spans 0.005 eV among these 3 methods, or 8% of their mean size.", "The adsorption energy spans 0.846 eV among these 3 methods, or 21% of their mean size.", "They agree on the sign of each energy that more than one of them gives."], "rates_per_second": {"about": "At 25, 100, 250 and 400 °C, for crossing one copy of that saddle from the site that its barrier counts from, by transition-state theory with no tunnelling or recrossing. Every method takes r²SCAN+rVV10's prefactors, which treat the adatom alone, on a held slab, as a quantum harmonic oscillator. The prefactors haven't been checked against measurements, and an error of 0.1 eV in a barrier changes a rate 49-fold at 25 °C and 5.6-fold at 400 °C.", "hopping, in the easiest direction": {"prefactor": "3.7e12, 3.7e12, 3.7e12, 3.7e12 (from vibrations of 4.8, 4.8 and 9.1 THz at the site, and 6.4 and 9.0 THz across the saddle)", "note": "The barrier is under 3 kT from 25 °C in r²SCAN+rVV10, PBEsol and RPBE. The motion is then no longer by separate hops, and the rate is only a scale.", "r²SCAN+rVV10": "3.4e11, 5.5e11, 9.5e11, 1.3e12", "PBEsol": "3.6e11, 5.7e11, 9.7e11, 1.3e12", "RPBE": "4.2e11, 6.4e11, 1.1e12, 1.4e12", "fastest_over_slowest": "1.2, 1.2, 1.1, 1.1"}}, "routes_in_r²SCAN+rVV10": {"barrier for hopping, in the easiest direction": "Routes of this height span the whole plane. On the corrected potential one of them has 2 moves, of 1.5 and 1.5 Å, and advances by (2.5, 0.0) Å."}, "sites_and_saddles_in_r²SCAN+rVV10": {"lowest site": {"place": "an fcc hollow (above no atom of the second layer)", "nearest_neighbours_A": "3 Cu at 2.28", "height_over_the_clean_slab's_outermost_atom_A": 1.72, "most_displaced_atom_of_the_slab": "Cu, by 0.06 Å", "adatom's_Bader_charge_e": 0.31, "adatom's_Hirshfeld_moment_muB": 0.0, "change_in_the_work_function_eV": 0.01, "atoms_around_the_adatom_A": "Si 0.00 0.00 0.00; Cu 1.31 -0.76 -1.71; Cu 0.00 1.51 -1.71; Cu -1.31 -0.76 -1.71; Cu 2.51 1.45 -1.68; Cu 0.00 -2.90 -1.68; Cu -2.51 1.45 -1.68; Cu 1.25 0.72 -3.74; Cu 0.00 -1.45 -3.74; Cu -1.26 0.72 -3.74"}, "saddle of the hop": {"energy_over_the_lowest_site_eV": 0.061, "place": "0.2 Å from a bridge", "nearest_neighbours_A": "2 Cu at 2.23, 1 Cu at 2.46", "height_over_the_clean_slab's_outermost_atom_A": 1.69, "most_displaced_atom_of_the_slab": "Cu, by 0.14 Å", "adatom's_Bader_charge_e": 0.32, "adatom's_Hirshfeld_moment_muB": 0.0, "change_in_the_work_function_eV": 0.02, "adatom's_rough_share_of_the_motion_along_the_path": 0.85, "atoms_around_the_adatom_A": "Si 0.00 0.00 0.00; Cu 0.48 -1.33 -1.73; Cu -0.91 1.08 -1.73; Cu 1.63 0.94 -1.57; Cu -2.03 -1.17 -1.59; Cu 2.95 -1.22 -1.68; Cu 0.42 3.17 -1.68; Cu 0.41 0.24 -3.71; Cu -0.84 -3.42 -1.69; Cu -3.38 0.98 -1.69; Cu 1.70 -3.42 -1.70; Cu -2.12 3.18 -1.70"}, "other site 1": {"energy_over_the_lowest_site_eV": 0.046, "place": "an hcp hollow (above an atom of the second layer)", "nearest_neighbours_A": "3 Cu at 2.28", "height_over_the_clean_slab's_outermost_atom_A": 1.72, "most_displaced_atom_of_the_slab": "Cu, by 0.06 Å", "adatom's_Bader_charge_e": 0.32, "adatom's_Hirshfeld_moment_muB": 0.0, "change_in_the_work_function_eV": 0.02, "atoms_around_the_adatom_A": "Si 0.00 0.00 0.00; Cu 1.31 0.76 -1.70; Cu 0.00 -1.52 -1.70; Cu -1.31 0.76 -1.70; Cu 2.51 -1.45 -1.69; Cu 0.00 2.90 -1.69; Cu -2.51 -1.45 -1.69; Cu 0.00 0.00 -3.75"}}, "clean_surface": {"work_function_eV": {"r²SCAN+rVV10": 4.93, "PBEsol": 4.93, "RPBE": 4.6}, "top_layer's_d_band_centre_from_the_Fermi_level_eV": {"r²SCAN+rVV10": {"Cu": -2.63}}}, "free_atom": {"moment_muB": {"r²SCAN+rVV10": 2.0, "PBEsol": 2.0, "RPBE": 2.0}}, "run_times": ["r²SCAN+rVV10 relaxation of a bulk metal in the DFT code (1 atoms): 8 s on 8 vCPUs (AMD EPYC).", "r²SCAN+rVV10 relaxation of a clean slab (64 atoms): 268 s on 16 vCPUs (AMD EPYC).", "search for sites and paths on the learned potential PET-MAD-S v1.6.0 (65 atoms): 162 s on 8 vCPUs (AMD EPYC).", "r²SCAN+rVV10 single points that steer the search in the DFT code, 2 runs (65 atoms): 78 to 140 s each on 16 vCPUs (Intel Xeon, Intel Xeon Platinum 8488C).", "search for sites and paths on the learned potential PET-MAD-S v1.6.0, corrected to the DFT points so far, 2 runs (65 atoms): 174 to 222 s each on 8 vCPUs (AMD EPYC).", "r²SCAN+rVV10 points that settle a minimum, and its search for lower states, in the DFT code, 2 runs (65 atoms): 322 to 443 s each on 16 vCPUs (AMD EPYC).", "r²SCAN+rVV10 points that settle a saddle, and its search for lower states, in the DFT code (65 atoms): 610 s on 16 vCPUs (Intel Xeon 6975P-C).", "r²SCAN+rVV10 single point of a clean slab, with the search for lower states, in the DFT code (64 atoms): 239 s on 16 vCPUs (AMD EPYC).", "r²SCAN+rVV10 states of a free atom in the DFT code (1 atoms): 172 s on 8 vCPUs (AMD EPYC).", "r²SCAN+rVV10 single points for the adatom's vibrations in the DFT code, 2 runs (65 atoms): 170 to 316 s each on 16 vCPUs (AMD EPYC, Intel Xeon 6975P-C).", "PBEsol relaxation of a bulk metal in the DFT code (1 atoms): 7 s on 8 vCPUs (AMD EPYC).", "PBEsol relaxation of a clean slab, 2 runs (64 atoms): 11 to 136 s each on 16 vCPUs (AMD EPYC).", "PBEsol single point of a clean slab, with the search for lower states, in the DFT code (64 atoms): 141 s on 16 vCPUs (AMD EPYC).", "PBEsol states of a free atom in the DFT code (1 atoms): 39 s on 8 vCPUs (AMD EPYC).", "PBEsol points that settle a minimum, and its search for lower states, in the DFT code, 2 runs (65 atoms): 178 to 183 s each on 16 vCPUs (AMD EPYC).", "PBEsol points that settle a saddle, and its search for lower states, in the DFT code (65 atoms): 498 s on 16 vCPUs (Intel Xeon).", "RPBE relaxation of a bulk metal in the DFT code (1 atoms): 6 s on 8 vCPUs (AMD EPYC).", "RPBE relaxation of a clean slab, 2 runs (64 atoms): 14 to 157 s each on 16 vCPUs (AMD EPYC).", "RPBE single point of a clean slab, with the search for lower states, in the DFT code (64 atoms): 157 s on 16 vCPUs (AMD EPYC).", "RPBE states of a free atom in the DFT code (1 atoms): 31 s on 8 vCPUs (AMD EPYC).", "RPBE points that settle a minimum, and its search for lower states, in the DFT code, 2 runs (65 atoms): 293 to 792 s each on 16 vCPUs (Intel Xeon, Intel Xeon Platinum 8488C).", "RPBE points that settle a saddle, and its search for lower states, in the DFT code (65 atoms): 321 s on 16 vCPUs (Intel Xeon)."]}